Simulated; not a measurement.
{"material": "amorphous Si₀.₅Zr₀.₅O₁.₂₂N₀.₅₂ on GaN", "family": "amorphous insulators on GaN and silicon carbide", "design": {"channel": "GaN", "host": "Zr", "guest": "Si", "share": 0.5, "nitrogen": 0.3}, "what": "one cell of amorphous Si₀.₅Zr₀.₅O₁.₂₂N₀.₅₂", "formula": "Zr21N22O51Si21", "method": "Quenched from the melt with the learned potential PET-MAD, which also gave the vibrations, and relaxed with its cell in r²SCAN (our DFT code). The gap with vibrations is from one snapshot, so its difference from the gap at rest is noisy. A gap is at Γ. It passes over one filled level for every 20 anions, and up to as many empty ones that are spread over fewer than ten atoms. The optical permittivity is from r²SCAN in VASP.", "check_against_measurements": {"summary": "Barriers for holes were compared with 18 photoemission values from three groups, mostly of simple oxides on GaN. A change of insulator within one group's values was 0.63 eV off, against 1.03 eV for predicting no change, but among the metal oxides alone it was hardly better than predicting no change. Barriers for electrons failed the same check (1.6 eV off, no better than no change), and oxynitrides, the interface's own dipole and the other properties are unchecked.", "properties": {"barrier for holes": {"bar": "missed, with an error in a change of 0.63 eV, where 0.5 was allowed and predicting no change gives 1.03", "least_change_taken_as_resolved": "0.65 eV"}}, "failed": {"barrier for electrons": "an error in a change of 1.63 eV, against a bar of 0.50 and 1.60 for predicting no change"}}, "known_limit": "Against 12 measured cases on GaN and SiC, ten of this method's conduction edges were within about 0.8 eV, as often high as low. MgO's was about 3 eV too low, and that of an oxide of Al and Ti 1.5 eV too high. So a change in the barrier for electrons between insulators was no better than predicting none.", "caveats": ["By our own rule, a cell is partly crystallised if its cations' strongest Bragg peak is over half a perfect crystal's. Glassy ones have 0.15 to 0.4 of it, and some lie between.", "The hybrid's gaps of these glasses can miss those of real films by about 2 eV either way. Silica's is 9.9 eV against a measured 8.9 (Afanas'ev and Stesmans, 2000), and MgO's barriers on GaN are 2.3 eV for holes and 0.1 for electrons, against a measured 1.2 and 2.8 (Supardan and colleagues, 2019)."], "quench_ps": 13.8, "partly_crystallised": false, "density_g_cm3": 4.097, "optical_permittivity_zz": 4.098, "gap_ev": {"r2scan": 3.713, "hse06": 4.623, "dielectric_dependent_pbe0": 5.333, "dielectric_dependent_pbe0_with_vibrations": 4.905}, "cations": {"Si": {"anions_around": 4.0, "median_bond_angstrom": 1.673}, "Zr": {"anions_around": 6.333, "median_bond_angstrom": 2.184}}, "largest_force_left_ev_angstrom": 0.032, "structure_from_learned_potential": {"lattice_angstrom": [[11.45, 0.0, 0.0], [0.0, 11.45, 0.0], [0.0, 0.0, 11.45]], "sites_fractional": [["N", 0.0551, 0.2477, 0.7585], ["Si", 0.6029, 0.9757, 0.2698], ["N", 0.6049, 0.4988, 0.121], ["N", 0.2116, 0.6011, 0.5607], ["Si", 0.1682, 0.3296, 0.8139], ["O", 0.4231, 0.8466, 0.811], ["Zr", 0.3971, 0.8431, 0.1474], ["Zr", 0.5979, 0.8234, 0.862], ["Zr", 0.37, 0.5869, 0.4654], ["O", 0.8245, 0.7269, 0.6507], ["O", 0.6106, 0.8516, 0.689], ["Si", 0.4868, 0.4165, 0.0915], ["O", 0.1886, 0.1642, 0.3464], ["Zr", 0.6558, 0.6831, 0.627], ["O", 0.3012, 0.9308, 0.2621], ["O", 0.2567, 0.5174, 0.3374], ["Si", 0.5599, 0.7369, 0.3818], ["Zr", 0.4509, 0.5959, 0.8863], ["N", 0.6833, 0.5112, 0.5683], ["Zr", 0.0191, 0.0706, 0.3812], ["N", 0.5285, 0.8506, 0.2938], ["N", 0.3885, 0.4214, 0.5076], ["O", 0.7246, 0.9409, 0.2026], ["O", 0.9427, 0.2292, 0.4191], ["O", 0.5026, 0.0429, 0.634], ["Zr", 0.7428, 0.3796, 0.1756], ["O", 0.1421, 0.6391, 0.7708], ["N", 0.3214, 0.992, 0.5002], ["Zr", 0.4738, 0.1299, 0.4889], ["N", 0.3148, 0.216, 0.5646], ["O", 0.8842, 0.8004, 0.0891], ["Zr", 0.7711, 0.1757, 0.4395], ["N", 0.8269, 0.2782, 0.6212], ["O", 0.1496, 0.3186, 0.1919], ["O", 0.9856, 0.4611, 0.6554], ["O", 0.3167, 0.9138, 0.9962], ["O", 0.2523, 0.8151, 0.6555], ["Si", 0.251, 0.9143, 0.3913], ["Zr", 0.4333, 0.888, 0.6369], ["N", 0.302, 0.1482, 0.1262], ["O", 0.4872, 0.625, 0.3356], ["Si", 0.2381, 0.5578, 0.6978], ["Zr", 0.8701, 0.2718, 0.7988], ["N", 0.2979, 0.6958, 0.1677], ["Si", 0.8069, 0.0129, 0.8982], ["Si", 0.2398, 0.0873, 0.592], ["Zr", 0.8792, 0.78, 0.4712], ["O", 0.2598, 0.7739, 0.4328], ["O", 0.7805, 0.8716, 0.8799], ["O", 0.1098, 0.4183, 0.9103], ["N", 0.8821, 0.4667, 0.0743], ["Si", 0.4241, 0.3055, 0.8596], ["O", 0.1132, 0.078, 0.9487], ["O", 0.8982, 0.0132, 0.011], ["Zr", 0.2193, 0.8128, 0.8362], ["Si", 0.0032, 0.1053, 0.0445], ["O", 0.7498, 0.478, 0.3276], ["O", 0.6719, 0.053, 0.93], ["O", 0.9665, 0.2391, 0.0089], ["O", 0.7509, 0.2415, 0.2828], ["Si", 0.6377, 0.6396, 0.083], ["Si", 0.183, 0.7428, 0.5513], ["O", 0.9274, 0.6278, 0.8724], ["Si", 0.3555, 0.3457, 0.6315], ["Zr", 0.2877, 0.092, 0.9549], ["N", 0.5297, 0.727, 0.0179], ["N", 0.0569, 0.8782, 0.8137], ["N", 0.09, 0.0993, 0.5697], ["O", 0.3696, 0.458, 0.1598], ["O", 0.4911, 0.7419, 0.523], ["O", 0.8829, 0.809, 0.3067], ["Zr", 0.9751, 0.6191, 0.6835], ["O", 0.7027, 0.2649, 0.031], ["Zr", 0.6538, 0.347, 0.647], ["Si", 0.6367, 0.1946, 0.9303], ["N", 0.0521, 0.0947, 0.1818], ["O", 0.4139, 0.2054, 0.3304], ["O", 0.5153, 0.0508, 0.1783], ["O", 0.2903, 0.6602, 0.9377], ["O", 0.703, 0.7099, 0.1885], ["Si", 0.2795, 0.5531, 0.2053], ["N", 0.8765, 0.0852, 0.7948], ["Si", 0.7974, 0.817, 0.1958], ["Si", 0.4341, 0.1715, 0.1939], ["O", 0.8922, 0.6028, 0.4687], ["Si", 0.2067, 0.6718, 0.0523], ["N", 0.4553, 0.4253, 0.9453], ["Si", 0.8373, 0.5326, 0.9464], ["O", 0.2482, 0.0397, 0.7338], ["O", 0.1609, 0.5461, 0.1123], ["N", 0.2376, 0.4104, 0.7085], ["O", 0.6119, 0.243, 0.5143], ["Zr", 0.2658, 0.33, 0.3944], ["O", 0.6807, 0.2482, 0.8064], ["O", 0.8111, 0.4385, 0.8458], ["Zr", 0.0444, 0.3927, 0.0658], ["O", 0.3722, 0.6003, 0.7295], ["O", 0.1107, 0.9241, 0.3936], ["O", 0.6174, 0.0545, 0.3872], ["N", 0.6983, 0.7079, 0.4364], ["Zr", 0.0126, 0.2944, 0.5725], ["O", 0.8611, 0.0151, 0.4414], ["N", 0.4728, 0.3346, 0.7222], ["Si", 0.7553, 0.558, 0.4414], ["O", 0.0413, 0.7609, 0.5614], ["O", 0.5053, 0.2846, 0.143], ["Si", 0.1741, 0.1755, 0.2043], ["O", 0.127, 0.3713, 0.4707], ["O", 0.7359, 0.6289, 0.9771], ["N", 0.2839, 0.2548, 0.8728], ["Zr", 0.0507, 0.0568, 0.7491], ["O", 0.4914, 0.1889, 0.9227], ["O", 0.5945, 0.6563, 0.7972], ["Zr", 0.9475, 0.7954, 0.9321], ["O", 0.1119, 0.7603, 0.0041]]}, "structure_after_r2scan": {"lattice_angstrom": [[11.336, -0.165, -0.196], [-0.165, 11.443, -0.088], [-0.196, -0.088, 11.348]], "sites_fractional": [["N", 0.0507, 0.2417, 0.7602], ["Si", 0.6087, 0.9743, 0.2745], ["N", 0.6133, 0.4958, 0.1297], ["N", 0.1807, 0.6057, 0.553], ["Si", 0.1647, 0.3305, 0.8149], ["O", 0.4242, 0.8522, 0.8132], ["Zr", 0.3939, 0.8515, 0.1474], ["Zr", 0.5941, 0.8174, 0.8672], ["Zr", 0.359, 0.5984, 0.4813], ["O", 0.8272, 0.7497, 0.6481], ["O", 0.6114, 0.8541, 0.693], ["Si", 0.4883, 0.4161, 0.1052], ["O", 0.1941, 0.1619, 0.348], ["Zr", 0.6601, 0.6938, 0.6228], ["O", 0.2995, 0.9317, 0.2627], ["O", 0.2499, 0.5265, 0.3412], ["Si", 0.5554, 0.735, 0.3799], ["Zr", 0.4496, 0.5777, 0.8646], ["N", 0.7041, 0.5184, 0.5723], ["Zr", 0.0223, 0.0744, 0.3815], ["N", 0.5297, 0.8481, 0.2895], ["N", 0.3831, 0.4313, 0.5123], ["O", 0.7324, 0.9421, 0.2118], ["O", 0.9374, 0.2243, 0.4219], ["O", 0.5082, 0.0494, 0.641], ["Zr", 0.7445, 0.3769, 0.1781], ["O", 0.1325, 0.6418, 0.766], ["N", 0.3209, 0.9968, 0.5038], ["Zr", 0.4742, 0.1385, 0.4973], ["N", 0.3226, 0.2206, 0.5744], ["O", 0.8929, 0.8082, 0.0873], ["Zr", 0.7659, 0.1783, 0.4508], ["N", 0.828, 0.2726, 0.6238], ["O", 0.1581, 0.316, 0.1963], ["O", 0.9839, 0.458, 0.654], ["O", 0.31, 0.9121, 0.9912], ["O", 0.2533, 0.8173, 0.6559], ["Si", 0.2484, 0.9176, 0.3918], ["Zr", 0.4367, 0.8939, 0.6402], ["N", 0.3056, 0.1457, 0.1247], ["O", 0.4703, 0.6237, 0.3412], ["Si", 0.2199, 0.5599, 0.6889], ["Zr", 0.8707, 0.258, 0.8062], ["N", 0.3097, 0.6943, 0.1604], ["Si", 0.802, 0.0025, 0.8964], ["Si", 0.2425, 0.092, 0.5962], ["Zr", 0.8774, 0.818, 0.4755], ["O", 0.2547, 0.778, 0.4333], ["O", 0.78, 0.8607, 0.8809], ["O", 0.1067, 0.4189, 0.9102], ["N", 0.8834, 0.4598, 0.062], ["Si", 0.4234, 0.3098, 0.8678], ["O", 0.1105, 0.0789, 0.9484], ["O", 0.8872, 0.0195, 0.0148], ["Zr", 0.2206, 0.8077, 0.8373], ["Si", 0.0013, 0.1054, 0.0422], ["O", 0.7695, 0.4833, 0.328], ["O", 0.6637, 0.0384, 0.9241], ["O", 0.9678, 0.2381, 0.0027], ["O", 0.7395, 0.2452, 0.2945], ["Si", 0.6407, 0.6325, 0.0757], ["Si", 0.1733, 0.7514, 0.5491], ["O", 0.9179, 0.6159, 0.8559], ["Si", 0.3556, 0.3567, 0.6374], ["Zr", 0.2868, 0.0919, 0.9464], ["N", 0.5294, 0.708, 0.0037], ["N", 0.0577, 0.8764, 0.8208], ["N", 0.0926, 0.0999, 0.5681], ["O", 0.3798, 0.4508, 0.1875], ["O", 0.4917, 0.7504, 0.5203], ["O", 0.8892, 0.8021, 0.308], ["Zr", 0.967, 0.6202, 0.6569], ["O", 0.7069, 0.2527, 0.0285], ["Zr", 0.6672, 0.3629, 0.6602], ["Si", 0.635, 0.182, 0.9256], ["N", 0.0517, 0.0959, 0.1812], ["O", 0.4194, 0.2065, 0.3332], ["O", 0.5197, 0.0499, 0.1823], ["O", 0.2954, 0.6476, 0.9259], ["O", 0.7058, 0.7139, 0.1778], ["Si", 0.2948, 0.5574, 0.2139], ["N", 0.8735, 0.0739, 0.7925], ["Si", 0.8052, 0.8185, 0.1937], ["Si", 0.4396, 0.1708, 0.1969], ["O", 0.9016, 0.6192, 0.4786], ["Si", 0.2172, 0.6563, 0.0431], ["N", 0.4484, 0.4257, 0.9614], ["Si", 0.8322, 0.5218, 0.9323], ["O", 0.2491, 0.0434, 0.7388], ["O", 0.1774, 0.5346, 0.1109], ["N", 0.2295, 0.4129, 0.7074], ["O", 0.6109, 0.2552, 0.5242], ["Zr", 0.2651, 0.3381, 0.3881], ["O", 0.6773, 0.2288, 0.7999], ["O", 0.7874, 0.426, 0.8313], ["Zr", 0.0483, 0.393, 0.0667], ["O", 0.3608, 0.6057, 0.7023], ["O", 0.1072, 0.9263, 0.3854], ["O", 0.6201, 0.0512, 0.3974], ["N", 0.6968, 0.7083, 0.4332], ["Zr", 0.0141, 0.2966, 0.5779], ["O", 0.8648, 0.0014, 0.4539], ["N", 0.4738, 0.3648, 0.7376], ["Si", 0.7672, 0.5672, 0.4418], ["O", 0.0379, 0.7886, 0.5627], ["O", 0.515, 0.2826, 0.147], ["Si", 0.1799, 0.1725, 0.2041], ["O", 0.1268, 0.3649, 0.4655], ["O", 0.7354, 0.6175, 0.9696], ["N", 0.2815, 0.257, 0.8716], ["Zr", 0.0475, 0.0482, 0.7467], ["O", 0.4876, 0.1866, 0.9198], ["O", 0.5899, 0.6502, 0.7831], ["Zr", 0.9481, 0.7801, 0.9288], ["O", 0.1145, 0.7376, 0.998]]}, "run_times": ["r²SCAN and HSE06 on the channel's crystal in our DFT code (4 atoms): 11 s on 16 vCPUs (Intel Xeon).", "melt, quench and vibrations of the glass with PET-MAD, 6 runs (115 atoms): 1,240 to 1,887 s each on 4 vCPUs (Intel Xeon).", "r²SCAN relaxation of the glass in our DFT code, 6 runs (115 atoms): 171 to 528 s each on 16 vCPUs (AMD EPYC, Intel Xeon).", "levels of the glass in our DFT code, once with HSE06 and twice with dielectric-dependent PBE0, 6 runs (115 atoms): 303 to 547 s each on 16 vCPUs (Intel Xeon).", "melt and quench of the insulator on the channel with PET-MAD, 10 runs (291 atoms): 692 to 2,267 s each on 16 vCPUs (AMD EPYC, Intel Xeon).", "r²SCAN relaxation of the stack in our DFT code, 10 runs (381 atoms): 394 to 771 s each on 16 vCPUs (AMD EPYC, Intel Xeon)."]}